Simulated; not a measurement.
{"formula": "Tl2BaI4", "space_group": "Cmmm", "property": "electric field gradients and quadrupole couplings", "method": {"name": "r²SCAN+rVV10", "program": "dft", "known_error": "In our tests on 74 crystals, 83 quadrupole couplings of various elements lay typically 10% from the measured ones, and within 25% four times in five, though small ones can be far off."}, "notes": ["The gradients are for atoms at rest. Vzz is the tensor's principal value of largest size. A coupling is the size of eQVzz/h, for the isotope's tabulated quadrupole moment Q (Stone, IAEA, INDC(NDS)-0833, 2021). A site's number counts its element's sites in the structure's order.", "Spin–orbit coupling is left out, which can move the gradients at and beside Tl and I. In our tests it moved some heavy elements' by next to nothing, and Bi's in Bi₂Se₃ by over half.", "We haven't compared a gradient at Tl with measurement, so the known error doesn't cover it.", "The remaining notes are on the crystal's structure and ground state.", "Without spin–orbit coupling, the gap in r²SCAN+rVV10 of a halide of Tl or Pb is typically about 10% too narrow.", "With spin–orbit coupling a gap in r²SCAN+rVV10 is usually too narrow, so it needn't be nearer the real one than the gap without."], "caution": "Some of these results are doubtful; see the notes after them.", "values": {"sites": {"Tl": {"Vzz_1e21_V_per_m2": 1.74, "asymmetry": 0.51}, "Ba": {"Vzz_1e21_V_per_m2": 1.7, "asymmetry": 0.83, "isotope": "137Ba", "quadrupole_coupling_size_MHz": 9.7, "highest_NQR_line_MHz": 5.38}, "I1": {"Vzz_1e21_V_per_m2": 9.41, "asymmetry": 0.25, "Vzz_axis": "along b (towards a neighbouring Tl)", "isotope": "127I", "quadrupole_coupling_size_MHz": 157, "highest_NQR_line_MHz": 46.4}, "I2": {"Vzz_1e21_V_per_m2": -8.75, "asymmetry": 0.53, "Vzz_axis": "along b (towards a neighbouring Ba)", "isotope": "127I", "quadrupole_coupling_size_MHz": 145, "highest_NQR_line_MHz": 41.6}}}, "structure": {"cell": {"a": 9.439, "b": 13.87, "c": 5.076}, "sites": [["Tl", "4e", 0.25, 0.25, 0], ["Ba", "2c", 0.5, 0, 0.5], ["I", "4g", 0.2521, 0, 0], ["I", "4j", 0, 0.2518, 0.5]], "relaxed_in": "r²SCAN+rVV10", "starting_structure": "a calculated one, made by putting other elements into a structure from the Materials Project or the Crystallography Open Database and relaxing it with the learned potential PET-OMat"}, "ground_state": {"method": "r²SCAN+rVV10", "program": "dft", "energy_above_hull_meV_per_atom": 65, "magnetic_order": "none"}, "notes_on_the_results": {"notes": ["By Löwdin's projections, I1's p orbital along the axis of Vzz holds 1.71 electrons, and the two across it 1.81 each on average; I2's p orbital along the axis of Vzz holds 1.83 electrons, and the two across it 1.72 each on average. These counts move charge from anions to cations, so they compare only between sites with like neighbours, and to about 0.03 electron. In our tests an imbalance of under 0.2 electron followed the gradient poorly.", "Where the asymmetry is near 1, Vzz's sign and axis say little."]}, "run_times": {"this_property": ["r²SCAN+rVV10 single point with electric field gradients (7 atoms, 120 k-points): 31 s on 4 vCPUs (Intel Xeon).", "r²SCAN+rVV10 single point (7 atoms, 120 k-points): 31 s on 4 vCPUs (Intel Xeon).", "Together these used 4.1 vCPU-minutes."]}}